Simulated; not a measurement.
{"formula": "La5Sc", "space_group": "P-62m", "property": "orbital make-up of the electronic states", "method": {"name": "r²SCAN, with Löwdin's projections of the states", "program": "our DFT code", "known_error": "In our tests on 61 crystals, our DFT code and VASP agreed within 0.05 eV on a centre and 1 point on a share nine times in ten, but another choice of orbitals often changes a share by 10 to 60% of itself, and typically moves a centre by 0.1 eV, or by 0.3 for an early metal's d and 0.7 for a metal's p."}, "notes": ["Our DFT code projects the states on free atoms' orbitals, made orthogonal by Löwdin's method, and our own script averages over energy, so counts and shares are approximate."], "caution": "Some of these results are doubtful; see the notes after them.", "values": {"filled_shells": null, "shares_at_the_fermi_level_percent": null}, "structure": {"cell": {"a": 6.473, "c": 5.892}, "sites": [["La", "2c", "1/3", "2/3", 0], ["La", "3g", 0.3038, 0, 0.5], ["Sc", "1a", 0, 0, 0]], "relaxed_in": "r²SCAN", "starting_structure": "a calculated one from the Alexandria database"}, "ground_state": {"method": "r²SCAN", "program": "our DFT code", "energy_above_hull_meV_per_atom": 48, "magnetic_order": "antiferromagnetic"}, "notes_on_the_results": {"notes": ["A run for this analysis departs from the ground state's: a moment differs by 0.25 μB. So one of the two isn't converged, or they are in different states. For that reason its figures, which follow, don't count as the crystal's values. Filled states per atom, of the shells that this analysis covers, with their centre, and in brackets their mean energies around the 10% and the 90% mark: La 5d, 2.4 electrons at −0.89 eV (−1.81 to −0.17); La 4f, 0.1 electrons at −0.53 eV (−1.30 to −0.06); Sc 3d, 1.5 electrons at −0.64 eV (−1.38 to −0.11). Energies are from the Fermi level, and states are counted down to −12 eV, or −17 for La 5d and Sc 3d. A shell may have gaps between its marks, and a little weight in a distant band can pull either one far out. The d shells of La and Sc are wide enough to take in part of their neighbours' states, so their counts can be too high. The f shell of La is empty in the free atom, so what is counted in it is mixed in from other states, and depends much on the projection.", "A run for this analysis departs from the ground state's: a moment differs by 0.25 μB. So one of the two isn't converged, or they are in different states. For that reason its figures, which follow, don't count as the crystal's values. States at the Fermi level, per eV and per atom of each element: La 5d 1.485, La 4f 0.163 and Sc 3d 1.543. So the states there are 68% La 5d, 7% La 4f, 14% Sc 3d and 11% in other orbitals. The d shells of La and Sc are wide enough to take in part of their neighbours' states, so their shares can be too high. The f shell of La is empty in the free atom, so its share depends much on the projection. All the states, of both spins, per eV and atom: 1.826 at the Fermi level. Below it they average 1.673 over 0.3 eV and 1.543 over 1.5 eV, and above it 1.847 and 1.810. Within 1.5 eV of the Fermi level, and averaged over about 0.1 eV, that density is highest (2.89) at +1.45 eV. It is lowest (0.83) at +0.60 eV.", "The remaining notes are on the crystal's structure and ground state.", "Another structure of this formula, one from Alexandria in space group Cmmm, lies 13 meV per atom below the crystal.", "DFT often gives a metal weak moments that the real one lacks, so this one's may not be real."]}, "run_times": {"this_property": ["Our DFT code, r²SCAN single point with density of states, 4 runs (12 atoms, 864-point k-mesh for the density of states, spin-polarised): from 2.8 min (147 k-points) to 4.0 min (500 k-points) on 16 vCPUs (Intel Xeon), summing to 15 min."]}}